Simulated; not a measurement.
{"formula": "CdZn3O4", "space_group": "Pmn2_1", "property": "dielectric response", "method": {"name": "r²SCAN perturbation theory, at 0 K", "program": "dft", "known_error": "In our tests against measurements, in r²SCAN, electronic permittivities of main-group and closed-shell compounds were typically 4% too high (65 crystals), and static ones under 20 were 4% off (85, mostly measured at room temperature)."}, "notes": ["In our tests on crystals that have gaps under 1.5 eV and no Pb or Bi, the electronic permittivity was up to 40% off.", "The indices and the reflectance, at normal incidence, hold well below the gap and above the vibrations, and the polarisability is by Clausius and Mossotti's relation. A single permittivity is a mean over directions, and the single index and the reflectance follow from the mean electronic permittivity. The principal indices are listed lowest first, and the birefringence is their spread.", "Tensors have x along a and y in the plane of a and b, and a Born tensor is that of the atom at its site's listed position, with a row for each direction of the field. An element's sites are numbered in the structure's order.", "The listed frequencies are harmonic, at Γ and transverse, with each degenerate set given once. Stability away from Γ wasn't calculated.", "The static permittivity is for a cell that keeps its shape, so it leaves out any part from a piezoelectric strain.", "The remaining notes are on the crystal's structure and ground state.", "The gap of an oxide of Zn, Cd, In or tetravalent Sn in r²SCAN is often half the real one."], "caution": "Some of these results are doubtful; see the notes after them.", "values": {"static_permittivity": 10.0, "electronic_permittivity": 4.99, "ionic_permittivity": 5.04, "refractive_index": 2.23, "principal_refractive_indices": [2.23, 2.234, 2.235], "birefringence": 0.005, "reflectance_below_the_gap": 0.145, "electronic_polarisability_Å3_per_formula_unit": 13.9, "static_permittivity_tensor": [[9.81, 0, 0], [0, 9.72, 0], [0, 0, 10.6]], "electronic_permittivity_tensor": [[4.99, 0, 0], [0, 4.97, 0], [0, 0, 4.99]], "born_charges_e": [{"site": "Cd", "mean": 2.28, "tensor": [[2.21, 0, 0], [0, 2.26, 0], [0, 0, 2.37]]}, {"site": "Zn1", "mean": 2.13, "tensor": [[2.09, 0, 0], [0, 2.15, -0.06], [0, 0.05, 2.15]]}, {"site": "Zn2", "mean": 2.14, "tensor": [[2.18, 0.06, 0.07], [-0.05, 2.12, 0.03], [-0.05, -0.02, 2.13]]}, {"site": "O1", "mean": -2.2, "tensor": [[-2.18, 0, 0], [0, -2.22, 0], [0, -0.01, -2.2]]}, {"site": "O2", "mean": -2.17, "tensor": [[-2.21, 0, 0], [0, -2.11, -0.04], [0, -0.04, -2.19]]}, {"site": "O3", "mean": -2.17, "tensor": [[-2.14, 0.02, -0.03], [0.02, -2.16, -0.03], [-0.04, -0.02, -2.2]]}], "infrared_active_frequencies_cm-1": [74, 89, 102, 112, 113, 124, 128, 140, 158, 161, 207, 216, 225, 229, 240, 248, 350, 371, 378, 380, 403, 426, 433, 436, 443, 451, 466, 488, 496, 501, 508, 513, 532, 537, 546], "permittivity_that_each_adds": [0.0, 0.0, 0.01, 0.0, 0.0, 0.0, 0.07, 0.02, 0.0, 0.0, 0.0, 0.0, 0.0, 0.01, 0.0, 0.0, 1.59, 0.15, 1.53, 1.37, 0.0, 0.01, 0.03, 0.17, 0.01, 0.01, 0.01, 0.0, 0.0, 0.01, 0.0, 0.0, 0.01, 0.0, 0.0], "other_optical_frequencies_cm-1": [67, 85, 118, 154, 200, 397, 409, 450, 488, 520], "highest_polar_longitudinal_frequency_cm-1": 553}, "structure": {"cell": {"a": 6.657, "b": 5.757, "c": 5.338}, "sites": [["Cd", "2a", 0, 0.1637, 0], ["Zn", "2a", 0, 0.8226, 0.4986], ["Zn", "4b", 0.2486, 0.3361, 0.5005], ["O", "2a", 0, 0.1585, 0.583], ["O", "2a", 0, 0.8025, 0.129], ["O", "4b", 0.2325, 0.6545, 0.6319]], "relaxed_in": "r²SCAN", "starting_structure": "a calculated one from the Alexandria database"}, "ground_state": {"method": "r²SCAN", "program": "dft", "energy_above_hull_meV_per_atom": 25, "magnetic_order": "none"}, "notes_on_the_results": {"notes": ["The k-mesh may be coarse for the vibrations. It wasn't refined further, since a small error in their forces would change the static permittivity by under 4%.", "The least direct gap is only 0.79 eV in r²SCAN, whose gaps are usually too narrow, so the electronic permittivity and the figures that grow with it may be too large. In our tests r²SCAN's ε∞ was 7% above measurement in GaAs, but 29% in Cu₂O, whose band edge has d states.", "Of the 5.04 that the ions add to the mean permittivity, 1.59 comes from the vibration at 350 cm⁻¹ (kinetic energy 85% O and 12% Zn), 1.53 from that at 378 cm⁻¹ (82% O and 15% Zn) and 1.37 from that at 380 cm⁻¹ (84% O and 13% Zn). The polar vibrations' mean frequency, weighted by what each adds and taken over inverse squares, is 370 cm⁻¹. That leaves out those under 216 cm⁻¹, which together add only 0.10.", "The lowest optical vibration's kinetic energy is 65% Cd, 24% Zn and 11% O, and the highest one's 96% O.", "The remaining notes are on the crystal's structure and ground state.", "Learned potentials relaxed some other structures of this formula and put them higher, and DFT didn't calculate them, so one may still be lower."]}, "run_times": {"this_property": ["r²SCAN DFPT Γ-point phonons, permittivity and Born charges with their ground state (16 atoms, 200 k-points, 990-point k-mesh for the density and further k-points of its own for the field's response): 4.9 min on 16 vCPUs (AMD EPYC)."]}}